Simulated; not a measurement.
{"formula": "NaCuZr2F11", "space_group": "P-1", "property": "surface energy and band edges", "of": {"face": "(0 1 0)", "termination": "half a plane of CuF2, with F at 0.61 Å beneath it as cut"}, "method": {"name": "r²SCAN on a slab, with HSE06 for the band edges that are marked so", "program": "dft", "known_error": "Magnets with a gap are untested, and on ten faces of other crystals ionisation energies were on average 0.8 eV too low in r²SCAN and 0.4 eV off in HSE06, and up to 1.7 and 1.1 too low."}, "notes": ["The slab was started in the crystal's magnetic order, and no other was tried at the face.", "The moments are sizes, for each element's outermost atoms, however deep those lie. Each is within a sphere whose radius is about 0.4 of its atom's shortest bond, so a change in that bond at the face changes the value by that alone.", "The cut leaves half of one plane on each side, and a face that ends in a whole plane can have very different values.", "The cut breaks 7.3 Zr–F (2.10 to 2.15 Å) and 4.8 Cu–F (1.93 to 2.33 Å) bonds per nm², for the two new faces together.", "The slab's atoms weren't shaken in DFT, so any distortion that orders the orbitals at the face may have been missed. In our tests with a U on six faces whose ions have a choice of orbitals, shaking lowered two surface energies, by 12 and 23%.", "The slab is bare and stoichiometric. A learned potential (PET-OMat) chose its cut and starting positions, from which r²SCAN relaxed it, with its middle held. A reconstruction may have been missed.", "The remaining notes are on the crystal's structure and ground state.", "r²SCAN can choose the wrong magnetic order, or give one to a crystal that really has none."], "caution": "Some of these results are doubtful; see the notes after them.", "structure": {"cell": {"a": 5.426, "b": 5.776, "c": 7.657, "alpha": 110.5, "beta": 96.31, "gamma": 106.27}, "sites": [["Na", "1a", 0, 0, 0], ["Cu", "1g", 0, 0.5, 0.5], ["Zr", "2i", 0.4853, 0.2679, 0.7636], ["F", "1f", 0.5, 0, 0.5], ["F", "2i", 0.1997, 0.9326, 0.7226], ["F", "2i", 0.2013, 0.3802, 0.6512], ["F", "2i", 0.2542, 0.5098, 0.3481], ["F", "2i", 0.2247, 0.8011, 0.1145], ["F", "2i", 0.3612, 0.3316, 0.0294]], "relaxed_in": "r²SCAN", "starting_structure": "a calculated one from the Materials Project", "slab": {"atoms": 120, "thickness_A": 20.3, "surface_cell": {"a": 5.43, "b": 15.31, "gamma": 83.7}}}, "values": {"surface_energy_J_per_m2": 0.46, "ionisation_energy_eV": 7.72, "electron_affinity_eV": 6.14, "ionisation_energy_hse06_eV": 9.75, "electron_affinity_hse06_eV": 4.66, "gap_at_face_eV": 1.57, "tensile_surface_stress_averaged_over_directions_N_per_m": 0.2, "outer_atoms_move_out_from_slab_middle_A": {"F": {"least": -1.87, "greatest": -0.13}, "Cu": -0.95}, "moment_within_spheres_of_topmost_atoms_μB": {"Cu": 0.75}, "their_moment_within_spheres_in_the_crystal_μB": {"Cu": 0.8}}, "ground_state": {"method": "r²SCAN", "program": "dft", "energy_above_hull_meV_per_atom": 13, "magnetic_order": "ferromagnetic", "kind_of_order_is_decided_in_this_method": false}, "notes_on_the_results": {"notes": ["Relaxing moves F atoms by up to 2.6 Å, so the values are of a face that has rearranged, and may no longer end as it was cut.", "Another cut of this face gives 0.43 J/m², as the mean of its two sides.", "Another cut of this face gives 0.54 J/m², as the mean of its two sides.", "The remaining notes are on the crystal's structure and ground state.", "The magnetic order is undecided, since the lowest states are too close to rank with confidence.", "Without a U, the gap in r²SCAN of a compound with moments on an open d shell can be several times too narrow."]}, "run_times": {"this_property": ["The learned potential PET-OMat, first guess at the structure, which DFT may not use (15 atoms): 10 s on 4 vCPUs (AMD EPYC).", "The learned potential PET-OMat, screening and relaxations of candidate slabs, 4 runs: from 2.9 min (at most 96 atoms, 1 face) to 14 min (at most 96 atoms, 13 faces) on 16 vCPUs, summing to 23 min.", "r²SCAN relaxation in a fixed cell, 10 runs (spin-polarised, cell with vacuum): from 52 s (45 atoms, 9 k-points, 7 steps) to 5.4 min (120 atoms, 6 k-points, 8 steps) on 16 vCPUs (AMD EPYC), summing to 23 min.", "r²SCAN single point, 21 runs (spin-polarised): from 9 s (15 atoms, 60 k-points) to 2.2 min (120 atoms, 8 k-points, cell with vacuum) on 16 vCPUs (AMD EPYC), summing to 17 min.", "r²SCAN single point with band energies, 5 runs (spin-polarised, cell with vacuum): from 2.2 min (60 atoms, 12 k-points, bands at 29 k-points) to 5.1 min (150 atoms, 4 k-points, bands at 14 k-points) on 16 vCPUs (AMD EPYC), summing to 17 min.", "r²SCAN single point with band energies (15 atoms, 45 k-points, bands at 1 k-point, spin-polarised): 17 s on 4 vCPUs (AMD EPYC).", "HSE06 single point with band energies (15 atoms, 45 k-points, bands at 4 k-points, spin-polarised): 45 s on 16 vCPUs (AMD EPYC).", "HSE06 single point, 5 runs (spin-polarised, cell with vacuum): from 1.9 min (60 atoms, 4 k-points) to 11 min (90 atoms, 4 k-points) on 16 vCPUs (AMD EPYC), summing to 23 min.", "Together these used 28 vCPU-hours.", "These runs were for 5 cuts of its faces together."]}}